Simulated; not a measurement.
{"formula": "NiPt3Te8", "space_group": "C2/m", "property": "orbital make-up of the electronic states", "method": {"name": "r²SCAN+rVV10, with Löwdin's projections of the states", "program": "our DFT code", "known_error": "In our tests on 61 crystals, our DFT code and VASP agreed within 0.05 eV on a centre and 1 point on a share nine times in ten, but another choice of orbitals often changes a share by 10 to 60% of itself, and typically moves a centre by 0.1 eV, or by 0.3 for an early metal's d and 0.7 for a metal's p."}, "notes": ["Our DFT code projects the states on free atoms' orbitals, made orthogonal by Löwdin's method, and our own script averages over energy, so counts and shares are approximate.", "A shell's centre is the mean energy of the middle 80% of its filled states, over all its element's atoms, and its marks are the means around their 10% and 90% points. Its count includes its share of the bonds, so a formally empty shell has one too.", "Energies are from the Fermi level, and states are counted down to −12 eV, or −17 for Te 5s and Te 5p. A shell may have gaps between its marks, so its centre is a mean and needn't be a level. Weight in a distant band can pull a mark far out, and the centre too.", "Densities of states are of both spins, and are converged to about 5%, except beside narrow peaks and in dips. Those at the Fermi level are averaged over about 0.1 eV, so beside a steep edge they take in its tail.", "The rest of the states lies in shells that aren't named, such as most elements' outer s, or in no orbital, as between the atoms. Most metals' empty p shells aren't projected on, so their neighbours' counts and shares take in part of that weight.", "These states are calculated without spin–orbit coupling, which would split Pt 5d and Te 5p."], "caution": "The crystal's structure or ground state is in some doubt; see the notes after the results.", "structure": {"cell": {"a": 10.568, "b": 7.995, "c": 8.696, "beta": 127.2}, "sites": [["Ni", "2a", 0, 0, 0], ["Pt", "2b", 0, 0.5, 0], ["Pt", "4f", 0.25, 0.25, 0.5], ["Te", "4i", 0.0331, 0, 0.3267], ["Te", "4i", 0.4615, 0, 0.6655], ["Te", "8j", 0.2075, 0.2434, 0.1621]], "relaxed_in": "r²SCAN+rVV10", "starting_structure": "a calculated one from the Alexandria database"}, "values": {"filled_shells": {"Ni 3d": {"electrons_per_atom": 8.8, "centre_eV": -2.53, "lower_mark_eV": -3.9, "upper_mark_eV": -1.5}, "Pt 5d": {"electrons_per_atom": 8.8, "centre_eV": -4.26, "lower_mark_eV": -6.0, "upper_mark_eV": -2.4}, "Te 5s": {"electrons_per_atom": 1.9, "centre_eV": -11.9, "lower_mark_eV": -13.3, "upper_mark_eV": -6.8}, "Te 5p": {"electrons_per_atom": 4.1, "centre_eV": -3.75, "lower_mark_eV": -6.5, "upper_mark_eV": -1.0}}, "states_at_the_fermi_level_per_eV_per_atom": 0.36, "mean_states_per_eV_per_atom_in_ranges_from_the_fermi_level": {"−1.5 to 0 eV": 0.42, "−0.3 to 0 eV": 0.33, "0 to 0.3 eV": 0.41, "0 to 1.5 eV": 0.52}, "shares_at_the_fermi_level_percent": {"Te 5p": 65, "Pt 5d": 13, "Ni 3d": 13, "Te 5s": 4, "the rest": 5}, "states_at_the_fermi_level_per_eV_per_atom_of_its_element": {"Ni 3d": 0.55, "Pt 5d": 0.19, "Te 5s": 0.023, "Te 5p": 0.35}}, "ground_state": {"method": "r²SCAN+rVV10", "program": "our DFT code", "energy_above_hull_meV_per_atom": 5, "magnetic_order": "ferromagnetic"}, "notes_on_the_results": {"notes": ["Within 1.5 eV of the Fermi level the density of states, per eV and atom and averaged over about 0.1 eV, is highest (0.76) at the lower end of that range. Within 1.5 eV of the Fermi level it is lowest (0.26) at −0.35 eV.", "The remaining notes are on the crystal's structure and ground state.", "DFT often gives a metal weak moments that the real one lacks, so this one's may not be real."]}, "run_times": {"this_property": ["Our DFT code, r²SCAN+rVV10 single point with density of states (12 atoms, 6×6×6 k-mesh, 12×12×12 k-mesh for the density of states, spin-polarised): 4.4 min on 16 vCPUs (AMD EPYC)."]}}